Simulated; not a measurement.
{"formula": "Eu2O2(CO3)", "space_group": "Cmcm", "property": "orbital make-up of the electronic states", "method": {"name": "r²SCAN, with Löwdin's projections of the states", "program": "our DFT code", "known_error": "In our tests on 61 crystals, our DFT code and VASP agreed within 0.05 eV on a centre and 1 point on a share nine times in ten, but another choice of orbitals often changes a share by 10 to 60% of itself, and typically moves a centre by 0.1 eV, or by 0.3 for an early metal's d and 0.7 for a metal's p."}, "notes": ["Our DFT code projects the states on free atoms' orbitals, made orthogonal by Löwdin's method, and our own script averages over energy, so counts and shares are approximate.", "A shell's centre is the mean energy of the middle 80% of its filled states, over all its element's atoms, and its marks are the means around their 10% and 90% points. Its count includes its share of the bonds, so a formally empty shell has one too.", "What a shell has below the lowest energy that is counted, as in the 2s bands of N, O and F, is left out, so its count can be short.", "Energies are from the valence-band top, and states are counted down to −12 eV. A shell may have gaps between its marks, so its centre is a mean and needn't be a level. Weight in a distant band can pull a mark far out, and the centre too.", "The shares of the highest filled and the lowest empty state are means over any states that are degenerate with them. Those within 0.3 eV can differ, since a flatter band nearby can outweigh that state.", "The rest of the states lies in shells that aren't named, such as most elements' outer s, or in no orbital, as between the atoms. Most metals' empty p shells aren't projected on, so their neighbours' counts and shares take in part of that weight.", "The d shell of Eu is wide enough to take in part of the neighbours' states, so its weight in the filled states can be too high.", "These states are calculated without spin–orbit coupling, which would split Eu 4f.", "The remaining notes are on the crystal's structure and ground state.", "r²SCAN puts Eu's filled 4f levels too high, which narrows the gap of a compound of divalent Eu or closes it, and its volume can be 5% too small. It also binds trivalent Eu too weakly, by about 0.6 eV for each Eu atom beyond its usual error, in our test against measurement.", "Beside the open 4f shell of trivalent Ce, Eu or Yb, the gap in r²SCAN usually opens at the 4f levels, and was 4 to 8 times too narrow in our tests on five oxides.", "r²SCAN can choose the wrong magnetic order, or give one to a crystal that really has none."], "caution": "The crystal's structure or ground state is in some doubt; see the notes after the results.", "values": {"filled_shells": {"Eu 5d": {"electrons_per_atom": 1.1, "centre_eV": -3.04, "lower_mark_eV": -6.9, "upper_mark_eV": -1.4}, "Eu 4f": {"electrons_per_atom": 6.2, "centre_eV": -1.07, "lower_mark_eV": -2.0, "upper_mark_eV": -0.4}, "C 2p": {"electrons_per_atom": 1.4, "centre_eV": -6.99, "lower_mark_eV": -7.5, "upper_mark_eV": -6.1}, "O 2p": {"electrons_per_atom": 4.7, "centre_eV": -3.08, "lower_mark_eV": -7.5, "upper_mark_eV": -1.2}}, "shares_within_0.3_eV_of_the_valence_band_top_percent": {"Eu 4f": 59, "O 2p": 36, "Eu 5d": 2, "the rest": 3}, "shares_within_0.3_eV_of_the_conduction_band_bottom_percent": {"Eu 4f": 84, "O 2p": 12, "Eu 5d": 1, "the rest": 2}, "shares_of_the_highest_filled_state_percent": {"Eu 4f": 66, "O 2p": 31, "the rest": 3}, "shares_of_the_lowest_empty_state_percent": {"Eu 4f": 94, "O 2p": 3, "the rest": 2}, "other_spins_edge_below_the_valence_band_top_eV": 0.78, "other_spins_edge_above_the_conduction_band_bottom_eV": 3.92, "top_and_bottom_have_opposite_spins": false}, "structure": {"cell": {"a": 3.885, "b": 6.925, "c": 15.329}, "sites": [["Eu", "8f", 0, 0.1673, 0.094], ["C", "4c", 0, 0.4224, 0.25], ["O", "4c", 0, 0.2382, 0.25], ["O", "8f", 0, 0.1648, 0.5563], ["O", "8f", 0, 0.4909, 0.6758]], "relaxed_in": "r²SCAN", "starting_structure": "a calculated one, made by putting other elements into a structure from the Materials Project or the Crystallography Open Database and relaxing it with the learned potential PET-OMat"}, "ground_state": {"method": "r²SCAN", "program": "our DFT code", "energy_above_hull_meV_per_atom": 0, "magnetic_order": "ferromagnetic", "kind_of_order_is_decided_in_this_method": false}, "notes_on_the_results": {"notes": ["The remaining notes are on the crystal's structure and ground state.", "Its Eu has a moment of about 6 μB, which marks it as trivalent, or nearly so. The real trivalent ion has no moment in its ground state, since its orbital moment, which is left out here, cancels its spin. r²SCAN also puts its one empty majority-spin 4f level at or just above the Fermi level, which closes any real gap or makes it far too narrow.", "The magnetic order is undecided, since the lowest states are too close to rank with confidence.", "The gap depends on the order: in r²SCAN and on the same k-points, another state, with opposed spins and no net moment, has a gap that is 0.11 eV wider."]}, "run_times": {"this_property": ["Our DFT code, r²SCAN single point with density of states (16 atoms, 243 k-points, 1,024-point k-mesh for the density of states, spin-polarised): 1.9 min on 16 vCPUs (Intel Xeon)."]}}